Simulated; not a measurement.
{"defect": "a vacancy of O", "passivant": "2 H", "place": "1.4 Å into the amorphous Al₂O₃ from interface 1, β-Ga₂O₃(-201) under amorphous Al₂O₃", "stack": "amorphous Al₂O₃ on β-Ga₂O₃(-201)", "series": ["the passivants of one O vacancy (at O264, a vacancy of O) in a stack of amorphous Al₂O₃ on β-Ga₂O₃(-201), by the passivant", "2 H at the O vacancy of amorphous Al₂O₃ in a stack of amorphous Al₂O₃ on β-Ga₂O₃(-201), by its depth at interface 1, β-Ga₂O₃(-201) under amorphous Al₂O₃"], "model": "The clean cell has 270 atoms and is 10.6 × 10.6 Å in the plane. It repeats 14 Å of β-Ga₂O₃ and 11 Å of amorphous Al₂O₃, with no vacuum. The periodic stack has 14 Å of β-Ga₂O₃(-201), at its own lattice, and 11 Å of amorphous Al₂O₃, with two abrupt interfaces and no hydrogen. The glass was melted and quenched between the crystal's faces, with springs to keep the crystal whole, on the learned potential NEP89, and then annealed on the learned potential PET-MAD, while a restraint kept the layers from polarising along the normal. This one was chosen from 8 that r²SCAN relaxed, by their energies, gaps, built-in fields and odd coordinations. r²SCAN aged it by keeping whichever of 350 local disturbances lowered it, and relaxed its atoms and its period. It keeps a mean in-plane tension of 4 GPa, the interfaces' own included. It is one model of many possible local structures. The Al₂O₃ has partly ordered, following the crystal, with its O in five planes, so it is no true glass, though its band edges are taken as the glass's.", "method": "Plane-wave PAW DFT in our DFT code, with waves that fade out about a cutoff of 510 eV and end at 561, the one k-point (¼, ¼, ¼) and 0.01 eV of Gaussian smearing. The meta-GGA r²SCAN and the screened hybrid HSE06 each relaxed all the atoms, at a fixed lattice. The learned potential PET-MAD, which knows no charge, relaxed 46 starts of the bare defect and 104 with the passivant, and proposed their forms. Rough neutral single points, and then the relaxed states' orbitals, suggested which charges could be stable with the Fermi level between about 0.4 and 5.8 eV on HSE06's scale below. No charge past ±4 was tried, nor past ±2 in a cell that differs from the clean one only by an O atom or an added H. r²SCAN relaxed the likeliest forms, and any that were built by rule, with the charge +2, +1 or 0 when bare and +4, +2, +1 or 0 with the passivant. In each charge that the bare defect or the passivated one held, it also relaxed any new form among the lowest two that another learned potential found from those forms and 32 or more distortions. For the bare and the passivated defect that search had two rounds, whose starts and forms are counted together, repeats included. The second had more and other distortions, and handed up to twice as many forms to r²SCAN. At the last, the search also started from lower forms that another search, or a reaction's path, had reached with the same atoms. At the last, one or more charges were also relaxed from the next charge's atoms. HSE06 relaxed the lowest of them, and further starts. Each charge's lowest state was then solved again with a free spin and a search for lower electronic states. A charge counts only if it stays at the defect, and its periodic images are removed by this study's own solution of Komsa and Pasquarello's model for layered dielectrics. The single points are only of the charges that HSE06 holds. So small a cell can't show a shallow level. A layer's band edges are calculated apart, in the same functional on a k-mesh, and lined up by the potential at its inner atoms. They are the bulk material's, and lack a thin layer's confinement, though a monolayer's are those of the lone sheet. A crystal's have r²SCAN's shift from spin–orbit coupling, which nothing else has, and a glass's lie in the tails of its bands. No energy has vibrations or temperature.", "known_errors": "Against 10 measured activation energies of H₂'s reaction with dangling bonds and of the H's loss, with zero-point terms, HSE06 was 0.35 eV off on average (16% of their size). That missed our marks, but beat predicting no change between like cases. The others' mean misses were: HISS 0.36 eV (17%), r²SCAN 0.39 eV (18%). At the Si and Ge of a channel, its barriers counted from H₂ in the gas were on average 0.33 eV too low (21%), and its energies to free an H atom 0.48 eV too high (18%). Some of the measured barriers count from H₂ dissolved in the oxide, which could move that first error by 0.1 eV (6%) either way. Those are all in Si, SiGe, SiC or SiO₂, and no other material's, passivant's or step's energy was checked. r²SCAN's anharmonic X–H stretches were on average 2.6% from 12 measured ones, some of them on free surfaces. That failed our check, as it did no better between like cases than predicting no change. Against 10 measured levels of dangling bonds at Si and SiC under SiO₂, HSE06 was 0.58 eV off on average (28% of the gap). That failed our check, as it did no better between like cases than predicting no change. On Si its +1/0 levels were on average 0.31 eV too low (28%), and its 0/−1 levels 0.13 eV too high (12%). On SiC those of a C adatom over a second-layer C, which may not be the measured centre, were 2.01 eV too high (62%). Against 46 measured levels of main-group defects in bulk crystals, placed in the middle of such stacks' channels, HSE06 gave a value for 43, and was 0.13 eV off on average (7% of the gap). That missed our marks, but beat predicting no change between like cases. Against 24 measured levels of transition metals placed likewise, HSE06 was 0.18 eV off on average (13% of the gap). That passed our check. Against 9 measured levels in insulators, which are less surely assigned, HSE06 gave a value for 7, and was 0.54 eV off on average (8% of the insulator's calculated gap), mostly too low. That missed our marks, but beat predicting no change between like cases. Against 36 measured valence offsets at insulators, HSE06 was 0.73 eV off on average (36% of their size), mostly too low. That missed our marks, but beat predicting no change between like cases. HSE06's isotropic hyperfine couplings were a median of 22% from 9 measured ones. That missed our marks, but beat predicting no change between like cases. This stack's HSE06 barrier for holes from β-Ga₂O₃ into amorphous Al₂O₃, as a mean over its interfaces, is 0.77 eV (14% of the latter layer's calculated gap) under the median of 3 laboratories' measurements, which span 0.8 eV. A 4×4 k-mesh moved r²SCAN's formation energies of seven defects by up to 0.03 eV (about 1%) in a stack on Si that is 12 Å wide, and a Si vacancy's by 0.18 eV (about 5%) in one of 11 Å. The search for forms had one round unless the method says two, and it can miss a lower one, above all in a glass. After one round, a harder search put some charge over 0.1 eV lower in r²SCAN in 18 of 70 random defects, by 0.55 eV on average (19% of those formation energies) and up to 1.3. After two, a third round did so in 8 of 50 others, by 0.47 eV on average (23% of those formation energies) and up to 1.0. A state with fewer than two unpaired electrons had our DFT code's light search for lower electronic states, and its standard one lowered none of 180 such states. In 139 defects, VASP's r²SCAN levels on the same structures differed by 0.02 eV on average (0.8% of the first layer's HSE06 gap). In 73 cases drawn at random, a wider search from another seed found a passivated form over 0.1 eV lower in r²SCAN for 21, by up to 3.44 eV (74% of its binding energy). In 69 cases, VASP's r²SCAN binding energy on the same structures differed by 0.03 eV on average (0.5%).", "notes": ["In HSE06's charge +4 the passivant has left the vacancy's neighbours, and bonds only to O234 and O269. That charge's energies and levels are those of the open vacancy with the passivant beside it.", "The lone interstitial: In HSE06's charge +1 it brings the new bonds Al183–O269, Al186–O234, Al186–O248 and O226–H271.", "In HSE06 the valence band of amorphous Al₂O₃ reaches into the gap of β-Ga₂O₃, to 0.68 eV, so a level or a Fermi level under that lies in that band.", "Bare: No vacancy was annealed. An ionic glass can close up around an ionised one, so charge +2 may reach lower forms, which would raise its levels. In two bulk cells of amorphous IGZO, anneals gained 0.5 to 0.9 eV, though much of that may have been the glass's own ageing.", "Bare: The defect may have further levels in its own layer's wider gap, since a charge whose orbital lies in the bands of β-Ga₂O₃ can't be kept on it here.", "With the passivant: In charge +1 the atoms ended in different forms in HSE06 and r²SCAN, so part of their difference is one of structure.", "With the passivant: The defect may have further levels in its own layer's wider gap, since a charge whose orbital lies in the bands of β-Ga₂O₃ can't be kept on it here.", "With the passivant: In charge +4 it lies 3.6 Å into the amorphous Al₂O₃ from interface 1, β-Ga₂O₃(-201) under amorphous Al₂O₃.", "With the passivant: In charge +2 it lies 2.6 Å into the amorphous Al₂O₃ from interface 1, β-Ga₂O₃(-201) under amorphous Al₂O₃.", "With the passivant: At a level outside the gap of β-Ga₂O₃, one of the two charges would in time give its carrier to those bands. It stays at the defect here, since this thin cell's gap is wider or its own atoms hold it."], "conventions": "Edges, levels and orbitals count from each functional's own valence edge of β-Ga₂O₃, where that layer comes nearest to the bare defect, though a lone interstitial inside that layer counts from the edge at its own place. A built-in field makes that edge vary with depth, which moves any energy that changes the charge. A binding energy is what it takes to remove the passivant, and a reaction energy is negative where passivation gives energy off. An energy at an edge or at mid-gap has the Fermi level there in β-Ga₂O₃, and each defect in its lowest held charge. Atoms keep their numbers in the clean stack, added ones follow those, and z runs across the layers. Each near atom is at its periodic image nearest the defect, so a bond may cross the cell's edge. An IAO charge is an atom's charge in our DFT code's intrinsic atomic orbitals.", "band_edges_eV": {"HSE06": {"β-Ga₂O₃": {"valence": 0.0, "conduction": 4.19}, "amorphous Al₂O₃": {"valence": 0.68, "conduction": 6.12}}, "HISS": {"β-Ga₂O₃": {"valence": 0.0, "conduction": 5.35}, "amorphous Al₂O₃": {"valence": 0.74, "conduction": 7.25}}, "TASK": {"β-Ga₂O₃": {"valence": 0.0, "conduction": 4.22}, "amorphous Al₂O₃": {"valence": 0.73, "conduction": 6.85}}, "r²SCAN": {"β-Ga₂O₃": {"valence": 0.0, "conduction": 3.02}, "amorphous Al₂O₃": {"valence": 0.67, "conduction": 5.04}}, "G₀W₀ from HSE06, in the bulk crystal, on HSE06's scale, with no like correction to the defect's levels": {"known_error": "G₀W₀'s edges aren't shown to be better than the hybrids'. It has no vertex terms or vibrations, its gap of Si is 1.41 eV, or 26% over the 1.12 measured at room temperature, and a start from r²SCAN made seven crystals' gaps 6 to 15% narrower.", "β-Ga₂O₃": {"valence": -1.09, "conduction": 4.38}}}, "binding_energy_eV": {"against 2 free H atoms": {"with both in charge +2": {"HSE06": 5.74, "HISS": 5.81, "r²SCAN": 5.92}, "with both in charge +1": {"HSE06": 4.26, "HISS": 4.36, "r²SCAN": 4.29}, "with both in charge 0": {"HSE06": 5.15, "HISS": 5.59, "r²SCAN": 5.34}, "at the valence edge": {"HSE06": 10.55, "HISS": 11.93, "r²SCAN": 8.83}, "at mid-gap": {"HSE06": 6.36, "HISS": 6.58, "r²SCAN": 5.92}, "at the conduction edge": {"HSE06": 5.15, "HISS": 5.59, "r²SCAN": 5.78}}, "against 2 separate atoms of interstitial H, as found at one place 5.3 Å into the amorphous Al₂O₃": {"at mid-gap, where HSE06 gives that the charge +1": {"r²SCAN": -1.88}, "at the conduction edge, where HSE06 gives that the charge +1": {"HSE06": 0.91, "r²SCAN": 1.0}}}, "effect on the gap of β-Ga₂O₃": {"bare, it has a deep level in the gap; with the passivant, it has a deep level in the gap, but in charge +4 the passivant has left the vacancy": ["HSE06", "HISS", "TASK", "r²SCAN"]}, "lowest_held_charges_as_the_Fermi_level_rises_through_that_gap": {"bare": {"HSE06": ["+2", "0"], "HISS": ["+2", "0"], "TASK": ["+2", "0"], "r²SCAN": ["+2", "0"]}, "passivated": {"HSE06": ["+4", "+2", "0"], "HISS": ["+4", "+2", "0"], "TASK": ["+4", "+2", "0"], "r²SCAN": ["+4", "+2"]}}, "charge_transition_levels_eV": {"bare": {"+2/+1, which are never the lowest together in HSE06": {"HSE06": 4.17, "HISS": 4.93, "TASK": 3.59, "r²SCAN": 3.21}, "+2/0": {"HSE06": 3.83, "HISS": 4.63, "TASK": 3.24, "r²SCAN": 2.95}, "+1/0, which are never the lowest together in HSE06": {"HSE06": 3.5, "HISS": 4.34, "TASK": 2.89, "r²SCAN": 2.69}}, "passivated": {"+4/+2": {"HSE06": 2.4, "HISS": 3.06, "TASK": 1.43, "r²SCAN": 1.45}, "+2/+1, which are never the lowest together in HSE06": {"HSE06": 5.65, "HISS": 6.38, "TASK": 5.71, "r²SCAN": 4.84}, "+2/0": {"HSE06": 4.13, "HISS": 4.75, "TASK": 3.72, "r²SCAN": 3.24}, "+1/0, which are never the lowest together in HSE06": {"HSE06": 2.6, "HISS": 3.11, "TASK": 1.73, "r²SCAN": 1.64}}}, "agreement_of_the_functionals": {"spread_of_the_binding_energy_at_mid-gap": "0.66 eV, or 10% of HSE06's binding energy", "all_give_the_reaction_with_the_elements_one_sign": true}, "bare_at_mid-gap_in_HSE06": [{"charge": "+2", "net_spin_moment_mu_B": 0, "atoms": [{"atom": "Al182", "bonds_angstrom": {"O223": 1.764, "O126": 1.782, "O256": 1.798, "O148": 2.043}, "bond_angles_degrees": [85.4, 91.4, 106.2, 113.2, 113.6, 144.2], "iao_charge": 1.34, "iao_charge_in_the_clean_stack": 1.35}, {"atom": "Al179", "bonds_angstrom": {"O261": 1.798, "O210": 1.835, "O269": 1.87, "O233": 1.898, "O251": 1.926}, "iao_charge": 1.33, "iao_charge_in_the_clean_stack": 1.28}, {"atom": "Al193", "bonds_angstrom": {"O261": 1.778, "O232": 1.817, "O246": 1.819, "O221": 1.896}, "bond_angles_degrees": [93.2, 96.7, 99.8, 106.3, 113.0, 140.3], "iao_charge": 1.34, "iao_charge_in_the_clean_stack": 1.28}, {"atom": "Al175", "bonds_angstrom": {"O248": 1.713, "O230": 1.75, "O212": 1.835, "O211": 1.942}, "bond_angles_degrees": [82.7, 89.2, 112.2, 115.9, 121.1, 139.9], "iao_charge": 1.37, "iao_charge_in_the_clean_stack": 1.34}, {"atom": "O261", "bonds_angstrom": {"Al193": 1.778, "Al179": 1.798, "Al152": 2.049}, "bond_angles_degrees": [104.7, 108.3, 138.0], "iao_charge": -0.87, "iao_charge_in_the_clean_stack": -0.85}, {"atom": "Al181", "bonds_angstrom": {"O240": 1.881, "O250": 1.893, "O210": 1.91, "O253": 1.918, "O233": 1.993}, "iao_charge": 1.3, "iao_charge_in_the_clean_stack": 1.28}, {"atom": "O211", "bonds_angstrom": {"Al152": 1.895, "Al175": 1.942, "Al162": 1.964}, "bond_angles_degrees": [91.0, 99.1, 131.2], "iao_charge": -0.86, "iao_charge_in_the_clean_stack": -0.87}], "distances_across_the_defect_angstrom": {"Al179–Al193": 3.34, "Al182–Al179": 4.42, "Al182–Al193": 4.65}, "new_bonds_angstrom": {"O148–Al182": 2.04, "Al175–O211": 1.94}, "broken_bonds_angstrom": {"Al175–O261": 3.11, "Al181–O211": 2.47}, "largest_move_of_a_host_atom_angstrom": {"within 5 Å": 1.33, "beyond": 0.31}, "included_correction_for_periodic_images_eV": 0.36}], "passivated_in_HSE06": [{"charge": "+4", "net_spin_moment_mu_B": 0, "atoms": [{"atom": "H271", "bonds_angstrom": {"O234": 0.969}, "iao_charge": 0.4}, {"atom": "H272", "bonds_angstrom": {"O269": 0.989}, "iao_charge": 0.38}, {"atom": "Al182", "bonds_angstrom": {"O126": 1.756, "O223": 1.771, "O256": 1.796, "O148": 2.002}, "bond_angles_degrees": [88.0, 91.0, 108.1, 110.8, 115.0, 142.5], "iao_charge": 1.35, "iao_charge_in_the_clean_stack": 1.35}, {"atom": "Al179", "bonds_angstrom": {"O210": 1.812, "O261": 1.814, "O233": 1.897, "O251": 1.915, "O269": 1.947}, "iao_charge": 1.34, "iao_charge_in_the_clean_stack": 1.28}, {"atom": "Al193", "bonds_angstrom": {"O261": 1.809, "O232": 1.821, "O246": 1.876, "O221": 1.901, "O266": 2.132}, "iao_charge": 1.33, "iao_charge_in_the_clean_stack": 1.28}, {"atom": "Al175", "bonds_angstrom": {"O248": 1.728, "O230": 1.741, "O212": 1.851, "O211": 1.9}, "bond_angles_degrees": [83.5, 87.0, 112.6, 115.8, 119.0, 142.4], "iao_charge": 1.36, "iao_charge_in_the_clean_stack": 1.34}, {"atom": "O261", "bonds_angstrom": {"Al193": 1.809, "Al179": 1.814, "Al152": 2.065}, "bond_angles_degrees": [103.9, 104.0, 136.4], "iao_charge": -0.87, "iao_charge_in_the_clean_stack": -0.85}, {"atom": "Al181", "bonds_angstrom": {"O240": 1.862, "O253": 1.883, "O250": 1.889, "O210": 1.934, "O233": 1.964}, "iao_charge": 1.31, "iao_charge_in_the_clean_stack": 1.28}], "distances_across_the_defect_angstrom": {"Al179–Al193": 3.36, "Al182–Al179": 4.53, "Al182–Al193": 4.68}, "new_bonds_angstrom": {"O148–Al182": 2.0, "Al175–O211": 1.9, "Al186–O205": 1.86, "O234–H271": 0.97, "O269–H272": 0.99}, "broken_bonds_angstrom": {"Al175–O261": 3.01, "Al181–O211": 2.62, "Al186–O269": 2.98}, "largest_move_of_a_host_atom_angstrom": {"within 5 Å": 1.35, "beyond": 0.34}, "included_correction_for_periodic_images_eV": 1.26, "near_atoms_angstrom": {"O261": [-0.8, 1.04, 1.46], "Al193": [-1.56, -0.58, 1.22], "Al179": [0.77, 1.84, 1.0], "O221": [-1.8, -2.06, 0.05], "O266": [-2.68, 0.7, -0.07], "O269": [1.73, 0.57, 2.12], "O246": [-0.56, -1.66, 2.38], "O233": [-0.33, 2.95, -0.08], "O223": [2.92, -0.53, -0.17], "O136": [-1.32, -0.62, -2.6], "O256": [1.07, -2.81, -0.25], "O137": [0.86, 1.47, -2.62], "O251": [2.36, 2.06, -0.04], "Al182": [2.26, -1.84, -1.17], "Ga57": [-2.54, 0.55, -1.93], "O126": [1.5, -1.32, -2.67], "Al161": [-0.63, -3.21, -0.73], "Ga56": [-0.3, 2.71, -1.96], "Al152": [-2.24, 2.38, 0.82], "Al169": [3.1, -0.52, 1.6], "Ga51": [0.21, -0.05, -3.64], "H272": [1.9, 0.99, 3.0], "H271": [0.1, 0.59, 3.74], "O232": [-3.17, -0.69, 2.07], "O210": [1.18, 3.36, 1.9], "O234": [0.28, -0.09, 4.41], "O211": [-1.75, 3.68, 2.07], "Al181": [0.29, 4.62, 0.74], "O250": [0.64, -4.55, 1.82], "O148": [3.99, -1.98, -2.18], "Al175": [2.69, 3.67], "O253": [-1.28, -4.86, -0.15], "O212": [-2.41, 1.0, 4.31], "O240": [1.93, 4.76, -0.14], "O248": [-0.54, 2.58, 4.61], "O230": [-3.14, 3.95, 4.04]}}, {"charge": "+2", "net_spin_moment_mu_B": 0, "atoms": [{"atom": "H271", "bonds_angstrom": {"O234": 0.97}, "iao_charge": 0.4}, {"atom": "H272", "bonds_angstrom": {"Al182": 1.723}, "iao_charge": -0.26}, {"atom": "Al182", "bonds_angstrom": {"H272": 1.723, "O126": 1.761, "O256": 1.771, "O223": 1.778}, "bond_angles_degrees": [97.0, 106.9, 110.0, 111.6, 113.3, 117.4], "iao_charge": 1.26, "iao_charge_in_the_clean_stack": 1.35}, {"atom": "Al179", "bonds_angstrom": {"O210": 1.887, "O233": 1.891, "O261": 1.892, "O269": 1.902, "O251": 1.984}, "iao_charge": 1.24, "iao_charge_in_the_clean_stack": 1.28}, {"atom": "Al193", "bonds_angstrom": {"O232": 1.839, "O261": 1.858, "O246": 1.874, "O221": 1.961, "O266": 2.052}, "iao_charge": 1.29, "iao_charge_in_the_clean_stack": 1.28}, {"atom": "Al175", "bonds_angstrom": {"O248": 1.732, "O230": 1.765, "O212": 1.864, "O211": 1.999}, "bond_angles_degrees": [81.4, 86.4, 111.4, 111.6, 115.9, 151.4], "iao_charge": 1.34, "iao_charge_in_the_clean_stack": 1.34}, {"atom": "O261", "bonds_angstrom": {"Al193": 1.858, "Al179": 1.892, "Al152": 1.965}, "bond_angles_degrees": [101.2, 104.0, 114.2], "iao_charge": -0.87, "iao_charge_in_the_clean_stack": -0.85}], "distances_across_the_defect_angstrom": {"Al179–Al193": 3.15, "Al182–Al179": 3.41, "Al182–Al193": 3.67}, "new_bonds_angstrom": {"Al175–O211": 2.0, "Al182–H272": 1.72, "O234–H271": 0.97}, "broken_bonds_angstrom": {"Al175–O261": 2.59}, "largest_move_of_a_host_atom_angstrom": {"within 5 Å": 0.46, "beyond": 0.18}, "included_correction_for_periodic_images_eV": 0.33}, {"charge": "+1", "net_spin_moment_mu_B": 1, "atoms": [{"atom": "H271", "bonds_angstrom": {"O261": 0.974}, "iao_charge": 0.4}, {"atom": "H272", "bonds_angstrom": {"Al182": 1.674}, "iao_charge": -0.26}, {"atom": "Al182", "bonds_angstrom": {"H272": 1.674, "O126": 1.765, "O256": 1.768, "O223": 1.776}, "bond_angles_degrees": [96.9, 109.0, 109.2, 110.4, 113.4, 117.2], "iao_charge": 1.24, "iao_charge_in_the_clean_stack": 1.35}, {"atom": "Al179", "bonds_angstrom": {"O233": 1.869, "O269": 1.892, "O261": 1.893, "O251": 1.896, "O210": 1.903}, "iao_charge_in_the_clean_stack": 1.28}, {"atom": "Al193", "bonds_angstrom": {"O261": 1.828, "O232": 1.832, "O246": 1.875, "O221": 1.876, "O266": 2.008}, "iao_charge": 1.31, "iao_charge_in_the_clean_stack": 1.28}, {"atom": "Al175", "bonds_angstrom": {"O248": 1.729, "O230": 1.77, "O212": 1.818, "Al152": 2.755}, "bond_angles_degrees": [90.0, 90.9, 114.0, 116.3, 120.7, 128.1], "iao_charge": 1.11, "iao_charge_in_the_clean_stack": 1.34}, {"atom": "Al152", "bonds_angstrom": {"O255": 1.846, "O211": 1.935, "O217": 1.94, "O233": 2.131, "O266": 2.131, "Al175": 2.755}, "iao_charge": 1.12, "iao_charge_in_the_clean_stack": 1.26}, {"atom": "O261", "bonds_angstrom": {"H271": 0.974, "Al193": 1.828, "Al179": 1.893}, "bond_angles_degrees": [107.6, 108.1, 128.8], "iao_charge": -0.74, "iao_charge_in_the_clean_stack": -0.85}], "distances_across_the_defect_angstrom": {"Al182–Al179": 3.33, "Al179–Al193": 3.35, "Al182–Al193": 3.72}, "new_bonds_angstrom": {"Al182–H272": 1.67, "O261–H271": 0.97}, "broken_bonds_angstrom": {"Al152–O261": 2.59, "Al175–O261": 2.98}, "largest_move_of_a_host_atom_angstrom": {"within 5 Å": 0.91, "beyond": 0.14}, "hirshfeld_spins": {"Al175": 0.32, "Al152": 0.22, "O211": 0.09, "O217": 0.07}, "hyperfine_couplings_MHz": [{"atom": "Al175", "isotope": "Al-27", "isotropic": 704.6, "principal_values": [670.7, 670.9, 772.3]}, {"atom": "Al152", "isotope": "Al-27", "isotropic": 438.1, "principal_values": [419.0, 419.9, 475.6]}, {"atom": "O211", "isotope": "O-17", "isotropic": -101.4, "principal_values": [-128.6, -87.8, -87.7]}, {"atom": "O217", "isotope": "O-17", "isotropic": -98.1, "principal_values": [-117.7, -88.4, -88.2]}], "localised_orbitals": [{"eV": 3.6, "spin": "up", "filling": 1.0, "share_on_the_near_atoms": 0.5, "largest_shares": {"Al175": 0.31, "Al152": 0.2, "O211": 0.11, "O217": 0.09}}], "included_correction_for_periodic_images_eV": 0.1}, {"charge": "0", "net_spin_moment_mu_B": 0, "atoms": [{"atom": "H271", "bonds_angstrom": {"Al193": 1.624, "Al179": 1.654}, "bond_angles_degrees": [126.7], "iao_charge": -0.26}, {"atom": "H272", "bonds_angstrom": {"Al182": 1.552}, "iao_charge": -0.26}, {"atom": "Al182", "bonds_angstrom": {"H272": 1.552, "O126": 1.783, "O223": 1.785, "O256": 1.786}, "bond_angles_degrees": [97.2, 108.9, 110.7, 110.9, 113.8, 114.0], "iao_charge": 1.14, "iao_charge_in_the_clean_stack": 1.35}, {"atom": "Al179", "bonds_angstrom": {"H271": 1.654, "O261": 1.826, "O233": 1.841, "O210": 1.847, "O269": 1.885}, "iao_charge": 1.26, "iao_charge_in_the_clean_stack": 1.28}, {"atom": "Al193", "bonds_angstrom": {"H271": 1.624, "O232": 1.852, "O246": 1.877, "O221": 1.908, "O266": 1.993}, "iao_charge": 1.22, "iao_charge_in_the_clean_stack": 1.28}, {"atom": "Al154", "bonds_angstrom": {"O251": 1.715, "O240": 1.808, "O226": 1.835, "O224": 1.842}, "bond_angles_degrees": [95.0, 99.5, 104.9, 106.0, 110.1, 139.8], "iao_charge": 1.33, "iao_charge_in_the_clean_stack": 1.33}, {"atom": "O210", "bonds_angstrom": {"Al186": 1.773, "Al179": 1.847, "Al181": 1.933}, "bond_angles_degrees": [91.7, 103.4, 164.5], "iao_charge": -0.88, "iao_charge_in_the_clean_stack": -0.87}, {"atom": "O251", "bonds_angstrom": {"Al180": 1.705, "Al154": 1.715}, "bond_angles_degrees": [127.0], "iao_charge": -0.94, "iao_charge_in_the_clean_stack": -0.9}], "distances_across_the_defect_angstrom": {"Al179–Al193": 2.93, "Al182–Al193": 3.78, "Al182–Al179": 3.9}, "new_bonds_angstrom": {"Al179–H271": 1.65, "Al182–H272": 1.55, "Al193–H271": 1.62}, "broken_bonds_angstrom": {"Al154–O210": 2.42, "Al179–O251": 2.82, "Al193–O261": 2.56}, "largest_move_of_a_host_atom_angstrom": {"within 5 Å": 0.6, "beyond": 0.14}, "localised_orbitals": [{"eV": 1.29, "spin": "both", "filling": 1.0, "share_on_the_near_atoms": 0.93, "largest_shares": {"H272": 0.41, "H271": 0.16, "Al182": 0.06}}], "included_correction_for_periodic_images_eV": -0.01}], "hydrogen's_vibrations_in_r²SCAN": {"charge": "+2", "stretches_with_only_that_bond's_atoms_moving_per_cm": [{"bond": "O234–H271", "length_angstrom": 0.974, "with_H": {"harmonic": 3606, "anharmonic_fundamental": 3418}, "with_D": {"harmonic": 2625, "anharmonic_fundamental": 2525}}, {"bond": "Al182–H272", "length_angstrom": 1.737, "with_H": {"harmonic": 1441, "anharmonic_fundamental": 1436}, "with_D": {"harmonic": 1038, "anharmonic_fundamental": 1035}}], "harmonic_modes_of_its_H_with_all_other_atoms_held_per_cm": [705, 777, 900, 1018, 1440, 3505], "their_zero_point_energy_eV": {"H": 0.517, "D": 0.366}}, "higher_forms_with_the_passivant": {"charge +4": {"HSE06": [{"eV_higher": 0.08, "net_spin_moment_mu_B": 0, "new_bonds_angstrom": {"O148–Al182": 2.0, "Al175–O211": 1.92, "Al175–O217": 2.24, "Al186–O205": 1.86, "O248–H271": 0.97, "O269–H272": 0.99}, "broken_bonds_angstrom": {"Al174–O205": 2.3, "Al175–O261": 2.92, "Al181–O211": 2.65, "Al186–O269": 2.98}}], "r²SCAN": [{"eV_higher": 0.08, "net_spin_moment_mu_B": 0, "new_bonds_angstrom": {"O148–Al182": 2.01, "Al175–O211": 1.94, "Al175–O217": 2.22, "Al186–O205": 1.86, "O248–H271": 0.97, "O269–H272": 0.99}, "broken_bonds_angstrom": {"Al175–O261": 2.88, "Al181–O211": 2.58, "Al186–O269": 2.99}}, {"eV_higher": 0.67, "net_spin_moment_mu_B": 0, "new_bonds_angstrom": {"O148–Al182": 2.03, "Al175–O211": 1.97, "Al186–O205": 1.86, "O261–H271": 0.99, "O269–H272": 1.0}, "broken_bonds_angstrom": {"Al152–O261": 2.49, "Al175–O261": 2.99, "Al181–O211": 2.51, "Al186–O269": 2.89}}, {"eV_higher": 0.82, "net_spin_moment_mu_B": 0, "new_bonds_angstrom": {"O148–Al182": 1.98, "Al186–O205": 1.86, "O221–H272": 0.99, "O269–H271": 1.0}, "broken_bonds_angstrom": {"Al174–O205": 2.36, "Al179–O261": 2.55, "Al181–O233": 2.44, "Al186–O269": 3.0, "Al193–O221": 2.91}}, {"eV_higher": 1.75, "net_spin_moment_mu_B": 0, "new_bonds_angstrom": {"Al169–O243": 1.92, "Al175–O211": 1.94, "Al182–O244": 1.84, "O223–H271": 0.99, "O246–H272": 0.99}, "broken_bonds_angstrom": {"Al169–O223": 2.39, "Al175–O261": 3.09, "Al181–O211": 2.53, "Al196–O244": 2.9}}, {"eV_higher": 2.02, "net_spin_moment_mu_B": 0, "new_bonds_angstrom": {"O143–Al182": 2.2, "O148–Al182": 2.12, "Al175–O211": 2.06, "Al182–O244": 2.11, "O221–H271": 1.01, "O223–H272": 0.98}, "broken_bonds_angstrom": {"Al169–O223": 2.61, "Al175–O261": 2.85, "Al183–O243": 2.53}}]}, "charge +2": {"HSE06": [{"eV_higher": 1.51, "net_spin_moment_mu_B": 0, "new_bonds_angstrom": {"O148–Al182": 2.01, "H271–H272": 0.76}, "broken_bonds_angstrom": {"Al181–O233": 2.44}}], "r²SCAN": [{"eV_higher": 0.04, "net_spin_moment_mu_B": 0, "new_bonds_angstrom": {"O148–Al182": 2.06, "Al179–H272": 1.75, "Al193–H272": 1.82, "O234–H271": 0.97}}, {"eV_higher": 0.19, "net_spin_moment_mu_B": 0, "new_bonds_angstrom": {"Al175–O217": 2.21, "Al182–H272": 1.78, "O248–H271": 0.98}}, {"eV_higher": 0.54, "net_spin_moment_mu_B": 0, "new_bonds_angstrom": {"Al175–O211": 2.0, "Al182–H272": 1.73, "O261–H271": 0.98}, "broken_bonds_angstrom": {"Al152–O261": 2.3, "Al175–O261": 2.82, "Al181–O211": 2.31}}, {"eV_higher": 0.77, "net_spin_moment_mu_B": 0, "new_bonds_angstrom": {"Al182–H272": 1.79, "Al186–O205": 1.86, "O269–H271": 0.99}, "broken_bonds_angstrom": {"Al186–O269": 2.92}}, {"eV_higher": 0.94, "net_spin_moment_mu_B": 0, "new_bonds_angstrom": {"O148–Al182": 2.1, "Al175–O211": 2.09, "Al179–H272": 1.77, "Al193–H272": 1.93, "O261–H271": 0.98}, "broken_bonds_angstrom": {"Al175–O261": 2.52}}, {"eV_higher": 1.03, "net_spin_moment_mu_B": 0, "new_bonds_angstrom": {"Al182–H272": 1.79, "O243–H271": 0.97}, "broken_bonds_angstrom": {"Al183–O243": 2.52}}, {"eV_higher": 1.38, "net_spin_moment_mu_B": 0, "new_bonds_angstrom": {"Al175–O211": 2.07, "Al182–O244": 2.25, "H271–H272": 0.75}, "broken_bonds_angstrom": {"Al175–O261": 2.75}}, {"eV_higher": 2.89, "net_spin_moment_mu_B": 0, "new_bonds_angstrom": {"Al169–O243": 1.86, "Al186–O205": 1.95, "O223–H272": 0.98, "O269–H271": 1.01}, "broken_bonds_angstrom": {"Al169–O223": 2.5, "Al183–O243": 2.6, "Al186–O269": 2.49}}, {"eV_higher": 2.95, "net_spin_moment_mu_B": 0, "new_bonds_angstrom": {"Al169–O243": 1.88, "O221–H272": 0.98, "O223–H271": 0.98}, "broken_bonds_angstrom": {"Al169–O223": 2.49, "Al183–O243": 2.38, "Al193–O221": 2.71}}]}, "charge +1": {"HSE06": [{"eV_higher": 0.22, "net_spin_moment_mu_B": 1, "new_bonds_angstrom": {"Al179–H271": 1.9, "Al182–H272": 1.74, "H271–H272": 1.02}}], "r²SCAN": [{"eV_higher": 0.18, "net_spin_moment_mu_B": 1, "new_bonds_angstrom": {"Al182–H272": 1.66, "O261–H271": 1.02}, "broken_bonds_angstrom": {"Al152–O261": 2.67, "Al175–O261": 3.15}}]}, "charge 0": {"HSE06": [{"eV_higher": 0.58, "net_spin_moment_mu_B": 0, "new_bonds_angstrom": {"Al152–H271": 1.69, "Al175–H271": 1.59, "Al182–H272": 1.59}, "broken_bonds_angstrom": {"Al152–O261": 2.79, "Al175–O261": 3.52, "Al193–O266": 2.51}}, {"eV_higher": 0.61, "net_spin_moment_mu_B": 0, "new_bonds_angstrom": {"Al152–H271": 1.67, "Al153–O211": 1.98, "Al175–H271": 1.57, "Al182–H272": 1.63}, "broken_bonds_angstrom": {"Al152–O211": 2.6, "Al175–O261": 3.2}}], "r²SCAN": [{"eV_higher": 0.58, "net_spin_moment_mu_B": 0, "new_bonds_angstrom": {"Al152–H271": 1.68, "Al175–H271": 1.59, "Al182–H272": 1.59}, "broken_bonds_angstrom": {"Al152–O261": 2.79, "Al175–O261": 3.51, "Al193–O266": 2.49}}, {"eV_higher": 0.63, "net_spin_moment_mu_B": 0, "new_bonds_angstrom": {"Al152–H271": 1.66, "Al175–H271": 1.56, "Al182–H272": 1.63}, "broken_bonds_angstrom": {"Al152–O211": 2.58, "Al175–O261": 3.19}}]}}, "run_times": ["r²SCAN relaxation in our DFT code, 36 runs (269 to 271 atoms): 60 to 1,188 s each on 16 vCPUs (AMD EPYC, Intel Xeon, Intel Xeon 6975P-C).", "search of the defect's forms with the learned potential PET-MAD, 6 runs (269 to 271 atoms): 240 to 446 s each on 16 vCPUs (AMD EPYC, Intel Xeon).", "r²SCAN single point with a search for lower states in our DFT code, 4 runs (270 to 271 atoms): 108 to 358 s each on 16 vCPUs (AMD EPYC, AMD EPYC 9755, Intel Xeon, Intel Xeon Platinum 8488C).", "r²SCAN rough single points on the proposed forms in our DFT code, 20 runs (269 to 271 atoms): 27 to 265 s each on 16 vCPUs (AMD EPYC, AMD EPYC 9755, Intel Xeon, Intel Xeon 6975P-C).", "r²SCAN relaxation in our DFT code, 50 runs (269 to 271 atoms): 10 to 27 s each on one H100.", "relaxations with a learned potential, and not DFT, 19 runs (269 to 271 atoms): 8 to 23 s each on one shared H100.", "r²SCAN single point with a search for lower states in our DFT code, 9 runs (269 to 271 atoms): 11 to 18 s each on one H100.", "HSE06 relaxation in our DFT code (270 atoms): 278 s on 16 vCPUs (AMD EPYC).", "HSE06 single point with a search for lower states in our DFT code (270 atoms): 558 s on 32 vCPUs (AMD EPYC).", "HSE06 relaxation in our DFT code, 19 runs (269 to 271 atoms): 15 to 50 s each on one H100.", "HSE06 single point with a search for lower states in our DFT code, 12 runs (269 to 271 atoms): 35 to 67 s each on one H100.", "HISS single point with a search for lower states in our DFT code, 7 runs (269 to 271 atoms): 50 to 83 s each on one H100.", "HISS single point with a search for lower states in our DFT code (270 atoms): 734 s on 32 vCPUs (AMD EPYC).", "TASK single point with a search for lower states in our DFT code, 7 runs (269 to 271 atoms): 11 to 15 s each on one H100.", "TASK single point with a search for lower states in our DFT code (270 atoms): 107 s on 16 vCPUs (AMD EPYC).", "r²SCAN displacements of hydrogen in our DFT code (271 atoms): 1,424 s on 16 vCPUs (Intel Xeon 6975P-C)."]}